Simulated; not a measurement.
{"formula": "BiPS4", "space_group": "Ibca", "property": "Bader charges", "method": {"name": "r²SCAN+rVV10, with Bader's analysis of the density", "program": "our DFT code", "known_error": "In our tests on over 100 crystals, our DFT code's and VASP's mean charges of an element differed by 0.01 e in the median, and by about 0.3 e at most, in perchlorates, where our DFT code's match a calculation with all the electrons."}, "notes": ["A Bader charge is not an oxidation state: in a salt it's usually smaller, and in an alloy it also counts how the atoms share the space.", "Our own script averages the atoms' charges, and gives any maximum of the density on a bond between two like atoms of a non-metal or metalloid to those atoms.", "The values leave out spin–orbit coupling.", "The remaining notes are on the crystal's structure and ground state.", "Without spin–orbit coupling, the gap in r²SCAN+rVV10 of a compound of Pb, Bi or Po can be far wider than the real one, as it is in PbTe and Bi₂Te₃.", "With spin–orbit coupling a gap in r²SCAN+rVV10 is usually too narrow, so it needn't be nearer the real one than the gap without."], "caution": "The crystal's structure or ground state is in some doubt; see the notes after the results.", "structure": {"cell": {"a": 11.058, "b": 10.6, "c": 19.535}, "sites": [["Bi", "8e", 0, 0.25, 0.1059], ["Bi", "8e", 0, 0.25, 0.3624], ["P", "8c", 0.0366, 0, 0.25], ["P", "8d", 0.25, 0.2814, 0], ["S", "16f", 0.0707, 0.0046, 0.6646], ["S", "16f", 0.0958, 0.1108, 0.4964], ["S", "16f", 0.1409, 0.1584, 0.2578], ["S", "16f", 0.2404, 0.1738, 0.0864]], "relaxed_in": "r²SCAN+rVV10", "starting_structure": "a measured one from the Crystallography Open Database"}, "values": {"mean_charges_e": {"Bi": 1.45, "P": 1.58, "S": -0.76}, "mean_basin_volumes_Å3": {"Bi": 21.9, "P": 10.3, "S": 27.7}}, "ground_state": {"method": "r²SCAN+rVV10", "program": "our DFT code", "energy_above_hull_meV_per_atom": 0, "magnetic_order": "none"}, "notes_on_the_results": {"notes": ["The remaining notes are on the crystal's structure and ground state.", "An estimate puts this formula's other structure higher. It rests on a stored DFT result in our DFT code's r²SCAN+D4, shifted by a fit to the scale of our DFT code's r²SCAN+rVV10. Only the shift depends on a structure that a learned potential relaxed.", "The ground state's band edges weren't searched for again with spin–orbit coupling, so its gap with that may be too wide."]}, "run_times": {"this_property": ["Our DFT code, r²SCAN+rVV10 single point with Bader charges (48 atoms, 32 k-points): 46 s on 16 vCPUs (AMD EPYC)."]}}